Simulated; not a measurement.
{"formula": "WNiRhPt3", "space_group": "Cmcm", "property": "plasma frequency and Fermi velocity", "method": {"name": "r²SCAN", "program": "The DFT code and BoltzTraP2 26.3.1", "known_error": "In our tests on 28 metals, its plasma frequencies missed the measured ones by 13% in the median and were mostly too high, most of all in the magnets Fe and FeSn, at 1.7 and 2.6 times the measured."}, "notes": ["BoltzTraP2 interpolated the bands from 1463 irreducible k-points. The sums over the Fermi surface are at 300 K, without spin–orbit coupling. The plasma frequency is Drude's, unscreened. All electrons are taken to have one mean free path λ, which isn't calculated. Correlations that make electrons heavier are left out.", "These are the figures of the magnetic order that is given, and can change much with that order.", "The remaining notes are on the crystal's structure and ground state.", "r²SCAN can give a metal moments that are too large, or that the real one lacks, and can choose the wrong order."], "values": {"plasma_frequency_eV": 3.96, "rms_fermi_velocity_1e5_m_per_s": 3.48, "resistivity_times_mean_free_path_1e-16_ohm_m2": 11.7, "lowest_plasma_frequency_eV": 2.34, "highest_plasma_frequency_eV": 5.95, "resistivity_times_mean_free_path_along_best_axis_1e-16_ohm_m2": 5.52, "resistivity_times_mean_free_path_along_worst_axis_1e-16_ohm_m2": 27.1}, "structure": {"cell": {"a": 2.749, "b": 14.131, "c": 8.888}, "sites": [["W", "4a", 0, 0, 0], ["Ni", "4c", 0, 0.218, 0.25], ["Rh", "4c", 0, 0.5531, 0.25], ["Pt", "4c", 0, 0.8826, 0.25], ["Pt", "8f", 0, 0.3344, 0.5102]], "relaxed_in": "r²SCAN", "starting_structure": "a calculated one from the Alexandria database"}, "ground_state": {"method": "r²SCAN", "program": "dft", "energy_above_hull_meV_per_atom": 92, "magnetic_order": "antiferromagnetic"}, "notes_on_the_results": {"notes": ["The plasma frequency is 5.95 eV along a, 2.49 along b and 2.34 along c, with a root mean square of 3.96. On their own k-mesh, these sums have 0.71 states per eV and atom at the Fermi level.", "The resistivity times λ is 5.52 × 10⁻¹⁶ Ω m² along a, 26.3 along b and 27.1 along c, with a harmonic mean of 11.7."]}, "run_times": {"this_property": ["r²SCAN single point with band energies, 11 runs (12 atoms, 648 k-points, spin-polarised): from 61 s to 3.1 min (both of those: bands at 366 k-points) on 16 vCPUs, summing to 20 min.", "BoltzTraP2, band interpolation and Boltzmann transport, 4 runs (12 atoms, 36 bands): from 5 s (102 irreducible k-points) to 18 s (1,463 irreducible k-points) on 4 vCPUs (Intel Xeon), summing to 37 s.", "Together these used 5.5 vCPU-hours."]}}